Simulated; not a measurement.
{"material": "amorphous Zn₅₃Sn₃₈Ga₉ oxide", "family": "amorphous oxide semiconductors", "design": {"base": "Zn", "second": "Sn", "second_percent": 38, "third": "Ga", "third_percent": 9, "fourth": null, "fourth_percent": 0}, "nominal_atomic_percent": {"Ga": 3.71, "O": 58.76, "Sn": 15.67, "Zn": 21.86}, "method": "One cell of this glass, which learned potentials quenched from the melt and DFT then relaxed. One cell's values scatter about the glass's. Springs kept the hot anions from pairing. So fast a quench leaves more disorder than a real glass has, and the composition may really crystallise or unmix. VASP then calculated the cells in r²SCAN+rVV10 at one k-point, without spin. A cell counts as relaxed if no force is over 0.15 eV/Å. A learned potential proposes how the ions follow a strain or a field, and directions in which it slides are pinned. That can leave one cell's modulus a fifth too high. The moduli are Voigt's averages, an upper bound. Neighbours are counted within 1.32 times the cation's usual distance to its three nearest anions, and their means are over the cations. The mean bond length averages each kind of bond's median. The formation energy is from the elements' crystals and molecules, whose runs had their own cutoff and k-meshes, with no correction. The electrons' responses are plain r²SCAN's. The spectrum is of independent electrons on a finer mesh, with the empty bands raised by HSE06's shift. Tauc's line is fitted where α is 30,000 to 200,000 per cm, and no gap is given where it ends well below the cells' lowest transitions. The index is at 633 nm, from ε∞ in a finite field, with that spectrum's dispersion.", "check_against_measurements": {"summary": "Against measurements on dense films and bulk glasses of oxides and oxynitrides, this method's mean error, and its root-mean-square error in a change, were: density 1% low and 5% (45 cases); Young's modulus 18% low and 21% (29 cases); index 1% high and 3% (34 cases); dielectric constant κ 3% low and 37% (76 cases); Tauc gap 13% low and 23% (31 cases, and 1 with no value). Over amorphous materials of all sorts, they were 1% high and 2% for 50 bond lengths, and 1% high and 13% for 53 coordination numbers. No formation energy or thermal conductivity was compared.", "properties": {"density": {"bar": "met", "least_change_taken_as_resolved": "12%"}, "Young's modulus": {"bar": "missed, with an error in a change of 21% (23% among films), against a bar of 11% and 64% for predicting no change", "least_change_taken_as_resolved": "26%"}, "refractive index": {"bar": "missed, with an error in a change of 4.1% among films, against a bar of 3.5% and 19% for predicting no change", "least_change_taken_as_resolved": "7%"}, "dielectric constant κ": {"bar": "missed, with an error in a change of 37% (45% among films), against a bar of 15% and 90% for predicting no change", "least_change_taken_as_resolved": "57%"}, "mean bond length": {"bar": "missed, with an error in a change of 2.7% among films, against a bar of 2% and 22% for predicting no change", "least_change_taken_as_resolved": "4%"}, "mean coordination number": {"bar": "missed, with an error in a change of 13% (15% among films), against a bar of 10% and 69% for predicting no change", "least_change_taken_as_resolved": "17%"}}}, "atoms_in_the_cell": {"Ga": 4, "O": 60, "Sn": 16, "Zn": 22}, "density_g_per_cm3": 6.024, "youngs_modulus_gpa": 112.139, "mean_coordination": 4.881, "mean_bond_length_angstrom": 2.018, "formation_energy_ev_per_atom": -1.709, "bulk_modulus_gpa": 105.393, "shear_modulus_gpa": 42.391, "failures": [], "structure_from_the_learned_potential": {"cubic_cell_side_angstrom": 10.824, "positions_angstrom": {"Ga": [[3.92, 0.188, 2.921], [10.821, 3.368, 3.719], [10.671, 2.492, 0.975], [1.304, 0.257, 7.961]], "O": [[7.959, 2.46, 8.158], [3.622, 10.354, 1.182], [9.638, 1.404, 10.677], [6.716, 6.879, 4.729], [7.503, 9.691, 4.749], [0.282, 1.684, 4.425], [2.43, 0.232, 6.475], [3.308, 5.175, 0.97], [3.028, 8.182, 7.533], [10.333, 4.069, 8.544], [0.427, 6.398, 7.041], [1.594, 7.415, 2.158], [5.632, 10.311, 2.827], [5.173, 0.942, 5.075], [6.35, 2.467, 3.265], [9.607, 7.217, 4.452], [9.846, 4.371, 4.869], [3.283, 4.457, 8.847], [10.576, 1.121, 7.361], [6.345, 1.187, 10.545], [6.125, 5.153, 8.436], [5.111, 2.312, 8.421], [8.863, 8.05, 7.177], [0.646, 3.944, 0.145], [7.662, 8.243, 2.25], [7.871, 0.825, 2.049], [0.461, 9.24, 7.97], [4.345, 8.41, 4.822], [8.386, 3.818, 0.044], [6.132, 7.888, 7.397], [1.5, 6.594, 10.02], [8.158, 1.623, 5.3], [8.361, 6.557, 9.585], [9.589, 2.982, 2.364], [9.136, 9.025, 10.694], [3.082, 2.263, 0.234], [5.983, 3.836, 5.832], [1.3, 4.203, 2.735], [10.222, 9.755, 2.39], [2.747, 10.423, 9.109], [4.251, 4.546, 3.409], [4.678, 7.384, 2.403], [5.783, 3.708, 0.863], [10.523, 9.878, 5.085], [1.058, 9.491, 10.82], [6.192, 9.068, 10.662], [5.427, 10.491, 7.672], [10.174, 6.383, 0.945], [1.108, 1.595, 9.389], [1.658, 7.848, 5.184], [8.271, 5.214, 6.498], [3.922, 5.679, 6.376], [3.476, 1.925, 3.175], [2.51, 10.083, 3.788], [8.129, 10.494, 8.121], [7.37, 4.953, 2.765], [0.988, 1.125, 1.653], [3.535, 2.866, 6.192], [3.85, 7.89, 9.976], [6.221, 6.276, 0.408]], "Sn": [[8.275, 5.704, 4.413], [5.269, 5.448, 1.982], [7.517, 6.528, 7.782], [6.923, 0.671, 4.026], [1.946, 8.441, 9.308], [4.707, 2.919, 4.503], [6.683, 0.944, 8.621], [9.836, 2.184, 8.856], [0.69, 0.029, 3.441], [2.174, 0.41, 0.08], [1.254, 5.687, 1.241], [7.644, 7.717, 0.35], [7.609, 3.064, 1.781], [2.9, 9.281, 5.819], [10.603, 8.03, 6.052], [4.648, 4.097, 7.398]], "Zn": [[2.0, 3.341, 9.638], [5.178, 6.928, 5.835], [9.757, 0.762, 5.716], [2.273, 6.382, 6.744], [9.791, 5.171, 10.233], [4.993, 8.878, 8.729], [2.948, 7.676, 3.416], [7.673, 3.169, 6.341], [2.965, 3.362, 1.991], [6.108, 8.385, 3.539], [9.176, 10.664, 0.945], [8.935, 8.847, 3.607], [6.819, 4.677, 10.162], [4.21, 1.084, 6.853], [6.393, 10.627, 1.024], [4.466, 8.554, 0.85], [9.432, 9.219, 8.787], [0.031, 8.262, 1.144], [4.865, 2.448, 10.462], [7.237, 9.444, 6.667], [10.246, 4.809, 6.78], [3.462, 5.975, 9.976]]}}, "structure_relaxed_by_dft": {"cubic_cell_side_angstrom": 10.805, "positions_angstrom": {"Ga": [[3.914, 0.18, 2.921], [10.804, 3.359, 3.709], [10.657, 2.487, 0.973], [1.295, 0.263, 7.944]], "O": [[7.937, 2.463, 8.143], [3.622, 10.335, 1.171], [9.613, 1.39, 10.662], [6.707, 6.864, 4.735], [7.498, 9.677, 4.743], [0.29, 1.676, 4.421], [2.416, 0.243, 6.452], [3.306, 5.172, 0.965], [3.029, 8.164, 7.524], [10.321, 4.064, 8.529], [0.422, 6.382, 7.033], [1.598, 7.413, 2.148], [5.627, 10.286, 2.821], [5.163, 0.931, 5.067], [6.327, 2.459, 3.25], [9.596, 7.201, 4.443], [9.831, 4.365, 4.859], [3.288, 4.44, 8.833], [10.548, 1.133, 7.351], [6.342, 1.199, 10.539], [6.109, 5.15, 8.412], [5.106, 2.314, 8.405], [8.849, 8.04, 7.16], [0.646, 3.945, 0.143], [7.65, 8.207, 2.252], [7.866, 0.818, 2.055], [0.461, 9.221, 7.95], [4.37, 8.426, 4.83], [8.378, 3.803, 0.026], [6.119, 7.887, 7.4], [1.481, 6.573, 10.005], [8.146, 1.63, 5.275], [8.344, 6.534, 9.563], [9.563, 2.974, 2.361], [9.118, 9.007, 10.672], [3.075, 2.259, 0.24], [5.973, 3.831, 5.81], [1.303, 4.211, 2.733], [10.206, 9.738, 2.392], [2.756, 10.403, 9.089], [4.232, 4.536, 3.402], [4.666, 7.371, 2.413], [5.774, 3.71, 0.854], [10.517, 9.859, 5.086], [1.051, 9.48, 10.794], [6.183, 9.051, 10.632], [5.419, 10.474, 7.655], [10.142, 6.371, 0.964], [1.105, 1.59, 9.384], [1.674, 7.824, 5.176], [8.255, 5.205, 6.485], [3.915, 5.666, 6.359], [3.45, 1.916, 3.177], [2.508, 10.039, 3.779], [8.118, 10.483, 8.112], [7.351, 4.937, 2.758], [0.991, 1.115, 1.656], [3.516, 2.864, 6.182], [3.833, 7.869, 9.971], [6.209, 6.269, 0.402]], "Sn": [[8.261, 5.691, 4.401], [5.258, 5.442, 1.981], [7.504, 6.522, 7.758], [6.911, 0.668, 4.012], [1.937, 8.42, 9.293], [4.689, 2.91, 4.493], [6.669, 0.945, 8.615], [9.803, 2.188, 8.851], [0.7, 0.022, 3.439], [2.173, 0.41, 0.076], [1.255, 5.685, 1.234], [7.634, 7.697, 0.35], [7.589, 3.048, 1.763], [2.908, 9.269, 5.821], [10.588, 8.014, 6.04], [4.642, 4.091, 7.38]], "Zn": [[1.992, 3.343, 9.617], [5.168, 6.928, 5.841], [9.738, 0.763, 5.706], [2.264, 6.364, 6.716], [9.786, 5.177, 10.203], [4.982, 8.868, 8.732], [2.942, 7.665, 3.424], [7.666, 3.169, 6.326], [2.961, 3.357, 1.985], [6.099, 8.373, 3.546], [9.168, 10.641, 0.942], [8.923, 8.835, 3.601], [6.812, 4.672, 10.128], [4.194, 1.086, 6.851], [6.38, 10.606, 1.02], [4.457, 8.535, 0.859], [9.418, 9.201, 8.769], [0.024, 8.252, 1.147], [4.851, 2.464, 10.435], [7.215, 9.437, 6.656], [10.231, 4.782, 6.761], [3.467, 5.96, 9.949]]}}, "run_times": ["melt and quench on the learned potential PET-MAD-S 1.6, 2 runs (102 atoms): 6,760 to 7,100 s each on 4 vCPUs (Intel Xeon).", "r²SCAN+rVV10 relaxation in VASP, 6 runs (97 to 102 atoms): 739 to 1,470 s each on 16 vCPUs (AMD EPYC, Intel Xeon).", "r²SCAN response to a field in VASP, 4 runs (99 to 102 atoms): 1,426 to 2,705 s each on 16 vCPUs (AMD EPYC, Intel Xeon).", "r²SCAN+rVV10 force constants in VASP, 4 runs (99 to 102 atoms): 1,439 to 2,454 s each on 16 vCPUs (AMD EPYC, Intel Xeon).", "r²SCAN+rVV10 elastic constants in VASP, 6 runs (97 to 102 atoms): 2,434 to 3,921 s each on 16 vCPUs (AMD EPYC).", "HSE06 levels in VASP, 4 runs (99 to 102 atoms): 229 to 451 s each on 16 vCPUs (Intel Xeon).", "r²SCAN optical spectrum in VASP, 4 runs (99 to 102 atoms): 1,326 to 2,081 s each on 16 vCPUs (AMD EPYC, Intel Xeon).", "melt and quench on the learned potential PET-MAD-S 1.6 (with VASP's single points, to correct its pressure), 4 runs (97 to 102 atoms): 2,418 to 5,247 s each on 16 vCPUs (AMD EPYC, Intel Xeon)."]}